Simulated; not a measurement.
{"series": "The C–Ti system: Hall coefficients", "what_changes": "the structure, and the share of Ti where the formulas differ", "about": "These values are gathered from the members' own records, and the series may have further members that aren't given here. A pair of members is compared in the methods that have both. The methods disagree on it if two put it in opposite orders, each by more than any stated margin, and it's otherwise too close to tell if one is within that margin. Signs are counted likewise. A percentage is null where the mean size is within the margin. Agreement between methods doesn't show that they're right.", "quantities": [{"quantity": "the mean weak-field Hall coefficient at 295 K, for equal mean free paths, in 1e-10 m³/C", "methods_and_checks": ["Plane-wave PAW DFT, on perfect crystals at zero pressure, some of which may really be disordered, or stable only at another pressure or temperature. The main method is r²SCAN. Every method takes the main one's 0 K lattice. The transport is semiclassical, and the scattering isn't calculated: all states are assumed to have equal paths. The mean is a third of the Hall tensor's trace, and is negative for electrons. Our Hall coefficients missed their lab check, which was fixed beforehand for equal paths. In 15 nonmagnetic compounds at room temperature, two of them silicides and none an aluminide, the main method's differed from the measured ones by a median 59%, with one sign wrong, and 5 of 14 elements' signs were wrong too. For equal times the compounds' differed by 57%, with no sign wrong. With the phonons' own scattering they differed by 39%, with no sign wrong, in the 14 that gave a value. Most of the measurements are of films or were read off figures, and three doubtful ones were left out. Other studies of three of our worst misses, which we looked for only afterwards, differ from those used by up to tenfold and lie nearer to ours, so these figures may overstate our errors up to twofold."], "members": [{"member": "TiC (Fm-3m)", "note": "The mean Hall coefficient's sign depends on the scattering: r²SCAN's for equal paths is the opposite of that for the phonons' own scattering in r²SCAN, PBEsol and RPBE, and so may be wrong.", "r²SCAN": -4.26, "PBEsol": -4.77, "LAK": -3.81, "HSE06": -3.65}, {"member": "Ti8C5 (R-3m)", "note": "In HSE06 the program warned of a possible lower state, with a gap or unpaired spins, though true metals can get that warning too. None was searched for. In r²SCAN its bands' parts of the mean Hall coefficient for equal paths nearly cancel, so unequal scattering could change even its sign. In r²SCAN, LAK and HSE06 the Hall tensor's terms change sharply with energy, which our row of energies may not resolve, so at 295 K it may be 10% off or more.", "r²SCAN": 3.04, "PBEsol": 1.72, "LAK": 3.17, "HSE06": 2.31}, {"member": "Ti2C (Fd-3m)", "note": "In HSE06 the program warned of a possible lower state, with a gap or unpaired spins, though true metals can get that warning too. None was searched for.", "r²SCAN": 3.6, "PBEsol": 3.69, "LAK": 2.56, "HSE06": 2.01}], "agreement": {"margin": 0.05, "all methods": {"on_each_member's_sign": {"agree": 3, "disagree": 0}, "on_each_pair's_order": {"agree": 2, "disagree": 1}}, "PBEsol against r²SCAN": {"on_each_member's_sign": {"agree": 3, "disagree": 0}, "on_each_pair's_order": {"agree": 3, "disagree": 0}, "mean_difference": -0.58, "mean_absolute_difference_as_percent_of_the_mean_size": 17.6, "mean_absolute_difference_in_changes_between_members_as_percent_of_their_mean_size": 17.9}, "LAK against r²SCAN": {"on_each_member's_sign": {"agree": 3, "disagree": 0}, "on_each_pair's_order": {"agree": 2, "disagree": 1}, "mean_difference": -0.153, "mean_absolute_difference_as_percent_of_the_mean_size": 14.9, "mean_absolute_difference_in_changes_between_members_as_percent_of_their_mean_size": 19.0}, "HSE06 against r²SCAN": {"on_each_member's_sign": {"agree": 3, "disagree": 0}, "on_each_pair's_order": {"agree": 2, "disagree": 1}, "mean_difference": -0.57, "mean_absolute_difference_as_percent_of_the_mean_size": 26.9, "mean_absolute_difference_in_changes_between_members_as_percent_of_their_mean_size": 28.0}}}, {"quantity": "the mean weak-field Hall coefficient at 295 K, for equal relaxation times, in 1e-10 m³/C", "methods_and_checks": ["Plane-wave PAW DFT, on perfect crystals at zero pressure, some of which may really be disordered, or stable only at another pressure or temperature. The main method is r²SCAN. Every method takes the main one's 0 K lattice. The transport is semiclassical, and the scattering isn't calculated: all states are assumed to have equal times. The mean is a third of the Hall tensor's trace, and is negative for electrons. Our Hall coefficients missed their lab check, which was fixed beforehand for equal paths. In 15 nonmagnetic compounds at room temperature, two of them silicides and none an aluminide, the main method's differed from the measured ones by a median 59%, with one sign wrong, and 5 of 14 elements' signs were wrong too. For equal times the compounds' differed by 57%, with no sign wrong. With the phonons' own scattering they differed by 39%, with no sign wrong, in the 14 that gave a value. Most of the measurements are of films or were read off figures, and three doubtful ones were left out. Other studies of three of our worst misses, which we looked for only afterwards, differ from those used by up to tenfold and lie nearer to ours, so these figures may overstate our errors up to twofold."], "members": [{"member": "TiC (Fm-3m)", "note": "The mean Hall coefficient's sign depends on the scattering: r²SCAN's for equal paths is the opposite of that for the phonons' own scattering in r²SCAN, PBEsol and RPBE, and so may be wrong.", "r²SCAN": -0.921, "PBEsol": -0.945, "LAK": -1.16, "HSE06": -1.56}, {"member": "Ti8C5 (R-3m)", "note": "In HSE06 the program warned of a possible lower state, with a gap or unpaired spins, though true metals can get that warning too. None was searched for. In r²SCAN its bands' parts of the mean Hall coefficient for equal paths nearly cancel, so unequal scattering could change even its sign. In r²SCAN, LAK and HSE06 the Hall tensor's terms change sharply with energy, which our row of energies may not resolve, so at 295 K it may be 10% off or more.", "r²SCAN": 5.46, "PBEsol": 5.01, "LAK": 5.43, "HSE06": 4.31}, {"member": "Ti2C (Fd-3m)", "note": "In HSE06 the program warned of a possible lower state, with a gap or unpaired spins, though true metals can get that warning too. None was searched for.", "r²SCAN": 1.96, "PBEsol": 2.78, "LAK": 1.16, "HSE06": 0.687}], "agreement": {"margin": 0.05, "all methods": {"on_each_member's_sign": {"agree": 3, "disagree": 0}, "on_each_pair's_order": {"agree": 3, "disagree": 0}}, "PBEsol against r²SCAN": {"on_each_member's_sign": {"agree": 3, "disagree": 0}, "on_each_pair's_order": {"agree": 3, "disagree": 0}, "mean_difference": 0.115, "mean_absolute_difference_as_percent_of_the_mean_size": 15.5, "mean_absolute_difference_in_changes_between_members_as_percent_of_their_mean_size": 19.9}, "LAK against r²SCAN": {"on_each_member's_sign": {"agree": 3, "disagree": 0}, "on_each_pair's_order": {"agree": 3, "disagree": 0}, "mean_difference": -0.356, "mean_absolute_difference_as_percent_of_the_mean_size": 12.8, "mean_absolute_difference_in_changes_between_members_as_percent_of_their_mean_size": 12.1}, "HSE06 against r²SCAN": {"on_each_member's_sign": {"agree": 3, "disagree": 0}, "on_each_pair's_order": {"agree": 3, "disagree": 0}, "mean_difference": -1.02, "mean_absolute_difference_as_percent_of_the_mean_size": 36.7, "mean_absolute_difference_in_changes_between_members_as_percent_of_their_mean_size": 9.9}}}, {"quantity": "the transverse magnetoresistance at 295 K, in 10 T and for a path of 10 nm, in %", "methods_and_checks": ["Plane-wave PAW DFT, on perfect crystals at zero pressure, some of which may really be disordered, or stable only at another pressure or temperature. The main method is r²SCAN. Every method takes the main one's 0 K lattice. The transport is semiclassical, and the scattering isn't calculated: all states are assumed to have equal paths. It's a mean over three axes at right angles, and has no lab check."], "members": [{"member": "TiC (Fm-3m)", "r²SCAN": 1.1, "PBEsol": 1.3, "LAK": 1.0, "HSE06": 1.0}, {"member": "Ti8C5 (R-3m)", "note": "In HSE06 the program warned of a possible lower state, with a gap or unpaired spins, though true metals can get that warning too. None was searched for.", "r²SCAN": 4.8, "PBEsol": 5.4, "LAK": 4.7, "HSE06": 5.2}, {"member": "Ti2C (Fd-3m)", "note": "In HSE06 the program warned of a possible lower state, with a gap or unpaired spins, though true metals can get that warning too. None was searched for.", "r²SCAN": 1.4, "PBEsol": 0.95, "LAK": 2.2, "HSE06": 2.7}], "agreement": {"margin": 0.01, "all methods": {"on_each_member's_sign": {"agree": 3, "disagree": 0}, "on_each_pair's_order": {"agree": 2, "disagree": 1}}, "PBEsol against r²SCAN": {"on_each_member's_sign": {"agree": 3, "disagree": 0}, "on_each_pair's_order": {"agree": 2, "disagree": 1}, "mean_difference": 0.117, "mean_absolute_difference_as_percent_of_the_mean_size": 17.1, "mean_absolute_difference_in_changes_between_members_as_percent_of_their_mean_size": 28.4}, "LAK against r²SCAN": {"on_each_member's_sign": {"agree": 3, "disagree": 0}, "on_each_pair's_order": {"agree": 3, "disagree": 0}, "mean_difference": 0.2, "mean_absolute_difference_as_percent_of_the_mean_size": 13.7, "mean_absolute_difference_in_changes_between_members_as_percent_of_their_mean_size": 24.3}, "HSE06 against r²SCAN": {"on_each_member's_sign": {"agree": 3, "disagree": 0}, "on_each_pair's_order": {"agree": 3, "disagree": 0}, "mean_difference": 0.533, "mean_absolute_difference_as_percent_of_the_mean_size": 24.7, "mean_absolute_difference_in_changes_between_members_as_percent_of_their_mean_size": 37.8}}}]}